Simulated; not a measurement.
{"formula": "CuV2O6", "space_group": "P-1", "property": "a calculation that gave no result", "of": {"calculation": "a search for hops in a learned potential", "settings": {"ion": "O", "by": "interstitial"}}, "method": {"name": "a search for hops in a learned potential, for the crystal as relaxed in r²SCAN", "program": "UPET 0.3.1, and the DFT code"}, "notes": ["The remaining notes are on the crystal's structure and ground state.", "r²SCAN can choose the wrong magnetic order, or give one to a crystal that really has none."], "caution": "Some of these results are doubtful; see the notes after them.", "structure": {"cell": {"a": 3.592, "b": 4.904, "c": 6.68, "alpha": 77.59, "beta": 86.51, "gamma": 73.87}, "sites": [["Cu", "1a", 0, 0, 0], ["V", "2i", 0.2122, 0.5481, 0.681], ["O", "2i", 0.0808, 0.8652, 0.752], ["O", "2i", 0.2856, 0.2826, 0.8877], ["O", "2i", 0.2734, 0.4686, 0.3986]], "relaxed_in": "r²SCAN", "starting_structure": "a calculated one from the Materials Project"}, "ground_state": {"method": "r²SCAN", "program": "dft", "energy_above_hull_meV_per_atom": 0, "magnetic_order": "ferromagnetic", "kind_of_order_is_decided_in_this_method": false}, "notes_on_the_results": {"notes": ["No barrier is given for interstitial O, since the search in the learned potential failed to reach the saddle of a hop that may decide the barrier. So DFT had no sound path to calculate. The search ran in the learned potential PET-OMat, in a supercell of 54 atoms that repeats every 8.6 Å, with the crystal's lattice held. The interstitial and its saddles were then relaxed again in a cell of 324 atoms (16.3 Å), whose energies are given. The potential has no notion of charge. The interstitial can rest in several forms. Form A is at (0.68, 0.10, 0.33), with 1 V at 1.84 Å and 1 O at 1.42 Å. Form B, which is 0.03 eV higher, is at (0.17, 0.10, 0.32), with 1 V at 1.85 Å and 1 O at 1.42 Å. Form C, which is 0.17 eV higher, is at (0.49, 0.74, 0.15), with 1 V at 1.84 Å and 1 O at 1.42 Å. Form D, which is 0.16 eV higher, is at (0.62, 0.59, 0.05), with 1 V at 1.86 Å and 1 O at 1.44 Å. Energies are counted from the interstitial's lowest form. The interstitial's lowest hops are one from form A to form B, in which 2 atoms move together, by 1.04 and 1.00 Å, with its saddle at 0.39 eV; one from form D to form C, in which 2 atoms move together, by 0.97 and 0.82 Å, at 0.76 eV; one from form D to form C, in which 2 atoms move together, by 2.76 and 0.97 Å, at 0.76 eV; one from form A to form A, in which 2 atoms move together, by 3.08 and 1.04 Å, at 0.93 eV in the smaller cell; one from form B to form C, in which 2 atoms move together, by 2.88 and 0.82 Å, at 1.19 eV. A saddle that is given only for the smaller cell couldn't be followed into the larger. Of 40 candidate hops, 8 were followed to a saddle. As the potential relaxes them, without DFT, the hops that it followed to a saddle cross the crystal along [1 0 −1] at 1.19 eV, which is at best an upper limit. That figure doesn't count as a value. Halfway along, and roughly relaxed by the potential in the smaller cell, 2 hops whose saddles weren't reached lie at 0.48 eV and 0.68 eV. The search broke down there, so that is no result. Their bands had their highest images at 11.43 eV and 1.30 eV when given up, which is no result either. Every barrier, place, length and energy here, but the perfect crystal's, comes from structures that the learned potential relaxed and DFT didn't. Fixed settings of the search for hops, unless a run says otherwise: BFGS relaxes the defect's forms to 0.015 eV/Å or for 150 steps, whichever comes first. A band starts with 5 to 9 images between its ends, and has springs of 1 eV/Å² and the improved tangent. FIRE moves it to 0.3 eV/Å or for 25 steps, and then, with its top image climbing and looser limits for the others, to 0.04 eV/Å or for 80 steps. A band that passes a resting place is split there. A top image that hasn't settled is then moved on its own, by BFGS. A hop is given up if its ends relax to other places, if over 0.12 eV/Å is left on its top image, or if an atom jumps over 2.2 Å between images. In a larger cell BFGS relaxes each form and saddle to 0.01 eV/Å or for 110 steps, with a saddle kept from moving along its band. Any band still running 120 minutes into the search is stopped, and so is any relaxation at 180 minutes. Within one search, any second potential only recalculates the energies, with no atom moved, and its figures aren't given here.", "In hindsight, the atoms don't move in step in the hop whose moves are 2.76 and 0.97 Å, though they're said to move together. At the top of its path, at least one of them has under a third of the fastest one's pace, for the length of its move.", "The remaining notes are on the crystal's structure and ground state.", "The magnetic order is undecided, since the lowest states are too close to rank with confidence.", "The gap depends on the order: in r²SCAN and on the same k-points, another state, with opposed spins and no net moment, has a gap that is 0.07 eV wider.", "Without a U, the gap in r²SCAN of a compound with moments on an open d shell can be several times too narrow."]}, "run_times": {"this_calculation": ["The learned potential PET-OMat, relaxations and nudged elastic bands for an interstitial's hops (55 atoms, at least 8 paths, minima and saddles relaxed again with 325 atoms): 56 min on 16 vCPUs (AMD EPYC)."]}}